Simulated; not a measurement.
{"formula": "SrCo2Ga2", "space_group": "Fddd", "property": "Bader charges", "method": {"name": "r²SCAN, with Bader's analysis of the density", "program": "our DFT code", "known_error": "In our tests on over 100 crystals, our DFT code's and VASP's mean charges of an element differed by 0.01 e in the median, and by about 0.3 e at most, in perchlorates, where our DFT code's match a calculation with all the electrons."}, "notes": ["A Bader charge is not an oxidation state: in a salt it's usually smaller, and in an alloy it also counts how the atoms share the space.", "Our own script averages the atoms' charges, and gives any maximum of the density on a bond between two like atoms of a non-metal or metalloid to those atoms.", "Electrons between the atoms, as in an electride, count as an atom's unless the density has a maximum there.", "The remaining notes are on the crystal's structure and ground state.", "r²SCAN puts the magnetic metals Cr, Fe and Co too low in energy beside many of their compounds, so one that has been made can seem unstable, most of all where that element is among its competing phases.", "r²SCAN can give a metal moments that are too large, or that the real one lacks, and can choose the wrong order."], "structure": {"origin_choice": 2, "cell": {"a": 5.693, "b": 9.903, "c": 13.29}, "sites": [["Sr", "8a", 0.125, 0.125, 0.125], ["Co", "16g", 0.125, 0.125, 0.5056], ["Ga", "16f", 0.125, 0.4479, 0.125]], "relaxed_in": "r²SCAN", "starting_structure": "a calculated one from the Alexandria database"}, "values": {"mean_charges_e": {"Sr": 1.38, "Co": -0.45, "Ga": -0.24}, "mean_basin_volumes_Å3": {"Sr": 18.8, "Co": 17.5, "Ga": 19.9}}, "ground_state": {"method": "r²SCAN", "program": "our DFT code", "energy_above_hull_meV_per_atom": 215, "magnetic_order": "antiferromagnetic"}, "run_times": {"this_property": ["Our DFT code, r²SCAN single point with Bader charges (10 atoms, 480 k-points, spin-polarised): 38 s on 16 vCPUs (AMD EPYC)."]}}